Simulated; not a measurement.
{"series": "Substitutes for P, and its vacancy, at the 30° Shockley partial (P core) in GaP", "what_changes": "the defect", "about": "These values are gathered from the members' own records, and the series may have further members that aren't given here. A pair of members is compared in the methods that have both. The methods disagree on it if two put it in opposite orders, each by more than any stated margin, and it's otherwise too close to tell if one is within that margin. Signs are counted likewise. A percentage is null where the mean size is within the margin. Agreement between methods doesn't show that they're right.", "quantities": [{"quantity": "the binding energy at the best place found, with the Fermi level at mid-gap unless a note says otherwise, in eV (positive for attraction)", "methods_and_checks": ["Plane-wave PAW DFT, on periodic arrays of dislocations 1 to 4 nm apart. r²SCAN relaxed the structures, and the other methods are single points. This kind of calculation missed its small check against measurements. In Si, r²SCAN binds neutral O 44% and neutral B 90% more strongly than measured, and neutral Au 53% more weakly, though measurements average over sites. A weaker check of sites, mostly against images of nitride alloys, passed with 9 of 10: in eight cases in GaN, AlN and diamond (four from one experiment) r²SCAN puts the solute on the observed side of the core, as its size alone would, and in GaN it picks the dislocation that gathers more Al, but not the one that gathers more Mg. Binding energies in other hosts, and the charge levels, are unchecked."], "members": [{"member": "vacancy", "note": "Its charge is −1 at the core and +1 in the perfect crystal. Its record lists doubts.", "r²SCAN": 2.23, "HSE06": 2.01, "dielectric-dependent r²SCAN hybrid": 2.2}, {"member": "C", "note": "Its charge is −1 at the core and −1 in the perfect crystal. Its record lists doubts.", "r²SCAN": 0.5, "HSE06": 0.51, "dielectric-dependent r²SCAN hybrid": 0.53}, {"member": "N", "note": "Its charge is −2 at the core and 0 in the perfect crystal. Its record lists doubts."}, {"member": "O", "note": "Its charge is −1 at the core and +1 in the perfect crystal. Its record lists doubts.", "r²SCAN": 2.17, "HSE06": 1.95, "dielectric-dependent r²SCAN hybrid": 2.15}, {"member": "Si", "note": "Its charge is −1 at the core and −1 in the perfect crystal. Its record lists doubts.", "r²SCAN": 0.83, "HSE06": 0.86, "dielectric-dependent r²SCAN hybrid": 0.86}, {"member": "S", "note": "Its charge is −1 at the core and +1 in the perfect crystal. Its record lists doubts.", "r²SCAN": 1.18, "HSE06": 0.92, "dielectric-dependent r²SCAN hybrid": 1.14}, {"member": "Ga", "note": "Its charge is −1 at the core and −1 in the perfect crystal. Its record lists doubts.", "r²SCAN": 1.45, "HSE06": 1.5, "dielectric-dependent r²SCAN hybrid": 1.5}, {"member": "Ge", "note": "Its charge is −1 at the core and −1 in the perfect crystal. Its record lists doubts.", "r²SCAN": 0.79, "HSE06": 0.81, "dielectric-dependent r²SCAN hybrid": 0.82}, {"member": "As", "r²SCAN": 0.11, "HSE06": 0.11, "dielectric-dependent r²SCAN hybrid": 0.11}, {"member": "Se", "note": "Its charge is −1 at the core and +1 in the perfect crystal. Its record lists doubts.", "r²SCAN": 1.02, "HSE06": 0.75, "dielectric-dependent r²SCAN hybrid": 0.96}, {"member": "In", "note": "Its charge is −1 at the core and −1 in the perfect crystal. The guest has left its site and is bonded to P, as when it changes places with a neighbour, both at the core and in the perfect crystal. Its record lists doubts.", "r²SCAN": 1.65, "HSE06": 1.68, "dielectric-dependent r²SCAN hybrid": 1.69}, {"member": "Sb", "r²SCAN": 0.35, "HSE06": 0.34, "dielectric-dependent r²SCAN hybrid": 0.35}, {"member": "Te", "note": "Its charge is −1 at the core and +1 in the perfect crystal. Its record lists doubts.", "r²SCAN": 0.84, "HSE06": 0.59, "dielectric-dependent r²SCAN hybrid": 0.77}, {"member": "Bi", "r²SCAN": 0.45, "HSE06": 0.42, "dielectric-dependent r²SCAN hybrid": 0.44}]}]}